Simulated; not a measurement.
{"formula": "SrLaTe2", "space_group": "P-3m1", "property": "electric field gradients and quadrupole couplings", "method": {"name": "r²SCAN+rVV10", "program": "dft", "known_error": "In our tests on 74 crystals, 83 quadrupole couplings of various elements lay typically 10% from the measured ones, and within 25% four times in five, though small ones can be far off."}, "notes": ["The gradients are for atoms at rest. Vzz is the tensor's principal value of largest size. A coupling is the size of eQVzz/h, for the isotope's tabulated quadrupole moment Q (Stone, IAEA, INDC(NDS)-0833, 2021). A site's number counts its element's sites in the structure's order.", "Spin–orbit coupling is left out, which can move the gradients at and beside Te. In our tests it moved some heavy elements' by next to nothing, and Bi's in Bi₂Se₃ by over half."], "caution": "Some of these results are doubtful; see the notes after them.", "structure": {"cell": {"a": 4.633, "c": 22.724}, "sites": [["Sr", "1a", 0, 0, 0], ["Sr", "2d", "1/3", "2/3", 0.1709], ["La", "1b", 0, 0, 0.5], ["La", "2d", "1/3", "2/3", 0.6586], ["Te", "2c", 0, 0, 0.2568], ["Te", "2d", "1/3", "2/3", 0.4197], ["Te", "2d", "1/3", "2/3", 0.9142]], "relaxed_in": "r²SCAN+rVV10", "starting_structure": "a calculated one from the Alexandria database"}, "values": {"sites": {"Sr1": {"Vzz_1e21_V_per_m2": -0.43, "asymmetry": 0.0, "isotope": "87Sr", "quadrupole_coupling_size_MHz": 3.16, "highest_NQR_line_MHz": 0.526}, "Sr2": {"Vzz_1e21_V_per_m2": -0.27, "asymmetry": 0.0, "isotope": "87Sr", "quadrupole_coupling_size_MHz": 2.01, "highest_NQR_line_MHz": 0.334}, "La1": {"Vzz_1e21_V_per_m2": 0.35, "asymmetry": 0.0, "Vzz_axis": "along c", "isotope": "139La", "quadrupole_coupling_size_MHz": 1.75, "highest_NQR_line_MHz": 0.376}, "La2": {"Vzz_1e21_V_per_m2": 0.2, "asymmetry": 0.0, "Vzz_axis": "along c", "isotope": "139La", "quadrupole_coupling_size_MHz": 0.986, "highest_NQR_line_MHz": 0.211}, "Te1": {"Vzz_1e21_V_per_m2": -0.99, "asymmetry": 0.0}, "Te2": {"Vzz_1e21_V_per_m2": -0.71, "asymmetry": 0.0}, "Te3": {"Vzz_1e21_V_per_m2": 2.05, "asymmetry": 0.0}}}, "ground_state": {"method": "r²SCAN+rVV10", "program": "dft", "energy_above_hull_meV_per_atom": 12, "magnetic_order": "none"}, "notes_on_the_results": {"notes": ["At La1, a coarser mesh of k-points changes the gradient by 10%.", "At La2, a coarser mesh of k-points changes the gradient by 22%.", "At Sr1, Sr2, Te1, Te2 and Te3, a coarser mesh of k-points may change the gradient by up to a quarter, or by 0.04 × 10²¹ V/m² where it is small."]}, "run_times": {"this_property": ["r²SCAN+rVV10 single point with electric field gradients, 2 runs (12 atoms): 17 s (324 k-points) and 26 s (576 k-points) on 16 vCPUs (AMD EPYC)."]}}